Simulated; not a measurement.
{"formula": "RbNaZn2P2", "space_group": "P-3m1", "property": "point defect", "of": {"defect": "O on P's site"}, "method": {"name": "HSE06 supercell at one k-point, with the atoms held where r²SCAN left them after a search in PBEsol, and corrected for its size", "program": "VASP 6.6.1, with our DFT code for the band gap and the permittivities, and pydefect 0.10.1 for the correction"}, "notes": ["Charges from +1 to −1 were calculated, in a supercell of 54 atoms whose images lie 11.9 Å apart. There, at one mean-value k-point, away from Γ, VASP relaxed eleven defect structures with PBEsol, and then, with r²SCAN, the best at each charge that the defect held. A relaxation stops, often at its first step in the second functional, once it is predicted to gain under 4 meV more in the first or 8 meV in the second, and that gain is counted. One that runs out of steps may have up to 50 meV left. The size correction (after Kumagai and Oba) uses a static permittivity of 8.8 to 13.1 by axis.", "Only the nearest neighbours are listed, so longer bonds may be left out.", "The remaining notes are on the crystal's structure and ground state.", "The gap in r²SCAN is typically 20 to 30% too narrow, by our tests."], "caution": "Some of these results are doubtful; see the notes after them.", "values": {"host_band_gap_eV": 1.61, "stable_charges": null, "transition_levels": [{"charges": "+1/-1", "above_valence_band_eV": null, "below_conduction_band_eV": null}]}, "structure": {"cell": {"a": 4.046, "c": 9.678}, "sites": [["Rb", "1a", 0, 0, 0], ["Na", "1b", 0, 0, 0.5], ["Zn", "2d", "1/3", "2/3", 0.2854], ["P", "2d", "1/3", "2/3", 0.7206]], "relaxed_in": "r²SCAN", "starting_structure": "a calculated one from the Open Quantum Materials Database"}, "ground_state": {"method": "r²SCAN", "program": "our DFT code", "energy_above_hull_meV_per_atom": 0, "magnetic_order": "none"}, "notes_on_the_results": {"notes": ["VASP then ran HSE06 on two of the defect's structures and on the perfect cell, with the atoms held. Those are the states that were stable in r²SCAN or might become so, and the hybrid hasn't tested any other charge. The valence-band top is the perfect cell's highest level, moved by r²SCAN's step from its k-point to the true top, and the gap of 1.6 eV is HSE06's by our DFT code.", "As the Fermi level rises through the gap, the defect's charge seems to go from +1 to −1. (+1/−1) isn't settled: at a charge of 0, the search for a trapped electron found only one that has at most a quarter of its orbital on any one atom, and whose depth this method can't give. Such a carrier can still be a small polaron that one atom shares with its neighbours. By r²SCAN or r²SCAN+rVV10, with the self-interaction taken out, most that we examined had over two thirds of their orbital on seven atoms. Whatever that state's energy, the charges +1 and −1 cross 1.48 eV above the valence-band top and 0.14 eV below the conduction-band bottom, so the donor level is at least that deep. The charge of −1 may not be stable at all, since the state at a charge of 0 may lie lower.", "Counting from the valence-band top, the study from r²SCAN's energies, in the same gap, has (+1/−1) unsettled at 1.45 eV. Not all of that study's levels are settled.", "At a charge of +1, it has 3 Zn at 2.09 Å and 3 Na at 3.31 Å, where P had 3 Zn at 2.34 Å and 3 Na at 3.16 Å. At a charge of −1, it has 3 Zn at 2.05 to 2.26 Å and 3 Rb at 2.83 to 2.97 Å, where P had 3 Zn at 2.34 Å and 3 Na at 3.16 Å (of which 3 Na are now 3.82 to 4.06 Å away), and lies 0.9 Å off the site."], "on_the_method": {"known_error": "Twenty donors' levels were 0.13 eV from measured ones on average, but the eight deeper than 0.1 eV were 0.3 off and the worst 1.2."}}, "run_times": {"this_property": ["Our DFT code, r²SCAN single point (6 atoms, 72 k-points): 6 s on 4 vCPUs (Intel Xeon).", "Our DFT code, HSE06 single point with band energies (6 atoms, 144 k-points, bands at 4 k-points): 75 s on 16 vCPUs (Intel Xeon).", "Our DFT code, r²SCAN single point with band energies (6 atoms, 144 k-points, bands at 4 k-points): 6 s on 4 vCPUs (Intel Xeon).", "Our DFT code, r²SCAN DFPT Γ-point phonons, permittivity and Born charges with their ground state (6 atoms, 243 k-points, 576-point k-mesh for the density and further k-points of its own for the field's response): 56 s on 16 vCPUs (Intel Xeon).", "pydefect, finite-size charge corrections, 15 runs: 1 to 3 s each on 4 vCPUs (AMD EPYC), summing to 28 s.", "Its runs, timed or not, include those on the perfect crystal, and the semilocal search for the defect's structures."]}}